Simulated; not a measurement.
{"step": "SiH3Cl* → SiH2Cl* + H*", "covered_by": "Si*, 20 in the cell, or 12.6 a nm²", "face": "MnP-type RhSi(011)", "about": "Part of a network of reactions for the thermal atomic layer deposition of RhSi on itself. The slab was cut from the crystal at rev-vdW-DF2's lattice (a = 5.570, b = 3.107, c = 6.393 Å), and is 7.0 Å thick, with its lowest 50% of atoms held and Si outermost. In rev-vdW-DF2 it had the lowest surface energy of 38 endings of 9 low-index faces that aren't polar, each in its smallest cell, at chemical potentials midway between those of the film's equilibria with its two neighbouring solids. In rev-vdW-DF2's tests of this slab with Cl, CO and an adatom, a finer k-mesh than the energies' moved an energy of adsorption by up to 0.02 eV (1.2%), and more held layers by 0.05 eV (3.8%), where the percentages are of those energies' mean size. The film is taken to be this form of the crystal, though it may grow in another, or be amorphous.", "method": "Plane-wave PAW DFT in our DFT code. rev-vdW-DF2 made the structures and vibrations, from starts that learned potentials proposed, and r²SCAN+rVV10, optB88-vdW and RPBE are single points on those structures. optB88-vdW is close kin to rev-vdW-DF2, so their agreement shows little. RPBE has no dispersion, so it binds large fragments too weakly, to the slab and to each other. A star marks what is adsorbed. Energies are electronic, with no zero-point energy unless they say so. PET-MAD ran with D3 dispersion. The slab is Rh48Si48, with its lowest 48 atoms held, in a cell of 1.58 nm² by 25 Å, with a dipole correction. Its k-mesh is 2×2 shifted for structures and 2×2 shifted for energies, which are extrapolated from a Gaussian smearing of 0.2 eV. Each energy had a search for lower electronic states. rev-vdW-DF2's also tested for a magnet, and the other methods have spin only where it found one. In a bond or a structure the slab's atoms are marked (s) and the layer's (l), and z is from the slab's highest atom under the layer alone. Atoms count as bonded within 1.22 times the sum of their covalent radii plus 0.1 Å, and hollows of different stacking aren't told apart. Wavenumbers are with the slab held still, so by the reduced mass the stretch of a bond to one of its atoms is too low, by up to about half where that atom is much the lighter. The layer is held still too, so the stretch of a heavy atom's bond to one of its light atoms can be several times too low. The layer serves as the surface. Its atoms stay near their places in the lowest arrangement found in which all touch the slab, and none of the slab's moves by over about 1.8 Å. Each energy is taken against that layer alone. Whatever the equation names is added to the whole layer. Whether such a layer would form, or last at a process's temperature, isn't tested here. Each reactant and product is at its lowest found, in a cell of its own with the whole layer. But SiH3Cl* was sought by landing the free molecule, so a lower form may lie behind a barrier. A path may pass through such a form, and the values still count from the given one.", "the_layer_alone_in_rev-vdW-DF2": {"copies_by_their_bonds": {"Si to 2 Rh and 1 Si": 8, "Si to 1 Rh and 1 Si": 7, "Si to 1 Si": 3, "Si to 2 Rh": 1, "Si to 1 Rh and 2 Si": 1}, "contacts_of_bonding_length_between_copies": {"Si–Si": 27}}, "search": "The learned potential PET-MAD began 18 scans and 40 guesses with the bonds half made, and refined the lowest. DFT tried 3 of its lowest paths, and a lower one may exist. Moves between sites are taken to be faster than the step.", "known_errors": ["Against 15 barriers of small molecules on Ru, Rh, Ir and NiAl, derived from measurements (three are those of functionals that match molecular beams, one of them RPBE), the mean absolute error was 0.41 eV (46% of the mean size) in rev-vdW-DF2, 0.50 (55%) in r²SCAN+rVV10, 0.35 (39%) in optB88-vdW and 0.16 (18%) in RPBE. On average rev-vdW-DF2 put the 7 from the gas 0.56 eV (77%) too low, the 5 splittings on the surface 0.29 eV (31%) too low and the 3 recombinations 0.28 eV (22%) too high. In rev-vdW-DF2, 29 differences between them of over 0.2 eV (0.87 on average) were 58% off, and 86% had the right sign. So rev-vdW-DF2 missed our pass mark (0.2 eV and 25%, with differences under 50% off and 85% right in sign). RPBE met it. Trends between faces are barely tested. No measured case had a halogen, a precursor or a large ligand, or was on Mo or a silicide.", "That check is of clean faces. Among spectators only two values were checked, water's binding among O on Ru and CO's barrier to burning among O on Rh (with 0.44 of a layer, against the measured 0.5), and the mean absolute error was 0.18 eV (20% of the mean size) in rev-vdW-DF2, 0.33 (37%) in r²SCAN+rVV10, 0.18 (21%) in optB88-vdW and 0.27 (30%) in RPBE. These are too few for a pass.", "A lower arrangement may exist. A fragment that is no step's reactant has seldom had such a start.", "Of 161 random states and tops on covered faces, a search twice as long from another seed found one lower by over 0.1 eV for 29 (18%), by 1.12 eV at most, and only a higher one for 25. It found one for 1 of the 2 that had none.", "In 14 random cases with no spin in the narrower cells, VASP's r²SCAN+rVV10 gave the saddles' heights over their two ends within 0.008 eV of this program's on average (1.0% of their mean size), and 0.04 eV at worst."], "outcome": "The top is a saddle that was converged on DFT's forces, with a negative curvature along its mode. DFT relaxations from its two sides gave the structures before and after it. Those could stop at 0.05 eV/Å, so either may be a shelf and no true minimum.", "top_above_the_reactants_eV": {"covered": {"rev-vdW-DF2": 0.39, "r²SCAN+rVV10": 0.35, "optB88-vdW": 0.46, "RPBE": 0.43, "range": "0.11 eV, 27% of their mean size (0.11 eV without RPBE)"}, "clean": {"rev-vdW-DF2": 0.18, "r²SCAN+rVV10": 0.2, "optB88-vdW": 0.13, "RPBE": 0.17}}, "top_above_the_free_molecule_eV": {"covered": {"rev-vdW-DF2": 0.04, "r²SCAN+rVV10": -0.02, "optB88-vdW": 0.03, "RPBE": 0.61, "range": "0.63 eV, 360% of their mean size (0.06 eV without RPBE)", "signs": "too near zero to tell"}, "clean": {"rev-vdW-DF2": -0.43, "r²SCAN+rVV10": -0.49, "optB88-vdW": -0.42, "RPBE": 0.25}}, "top_above_the_products_eV": {"covered": {"rev-vdW-DF2": 1.14, "r²SCAN+rVV10": 1.29, "optB88-vdW": 1.19, "RPBE": 1.17, "range": "0.15 eV, 13% of their mean size (0.15 eV without RPBE)"}, "clean": {"rev-vdW-DF2": 1.26, "r²SCAN+rVV10": 1.4, "optB88-vdW": 1.2, "RPBE": 1.14}}, "reaction_energy_eV": {"covered": {"rev-vdW-DF2": -0.75, "r²SCAN+rVV10": -0.95, "optB88-vdW": -0.73, "RPBE": -0.74, "range": "0.22 eV, 28% of their mean size (0.22 eV without RPBE)", "signs": "agree"}, "clean": {"rev-vdW-DF2": -1.09, "r²SCAN+rVV10": -1.2, "optB88-vdW": -1.06, "RPBE": -0.97}}, "rise_of_the_top_from_the_clean_face_eV": {"rev-vdW-DF2": 0.47, "r²SCAN+rVV10": 0.47, "optB88-vdW": 0.45, "RPBE": 0.36, "range": "0.11 eV, 25% of their mean size (0.02 eV without RPBE)", "signs": "agree"}, "rates": {"about": "By transition-state theory, at kT/h over the highest in free energy of the top and the two sides, with no tunnelling, diffusion or count of equivalent paths. Where two fragments meet, a constant is per site, and is to be multiplied by both coverages. The adsorbate's atoms vibrate harmonically on a rigid slab, with imaginary modes and those under 50 cm⁻¹ raised to that, which understates the entropy of what is loosely bound. They leave out the layer's own vibrations and the entropy of its arrangements.", "°C": [200, 300, 400], "forward": {"rev-vdW-DF2_zero_point_change_to_the_top_eV": -0.08, "rev-vdW-DF2_prefactor_over_the_top_at_300_°C_per_s": "3.0e+11", "log10_rate_constant_per_s": {"rev-vdW-DF2": [8.1, 8.7, 9.1], "r²SCAN+rVV10": [8.6, 9.1, 9.5], "optB88-vdW": [7.4, 8.1, 8.6], "RPBE": [7.7, 8.4, 8.8], "range": [1.2, 1.0, 0.9], "range_without_RPBE": [1.2, 1.0, 0.9]}}, "backward": {"rev-vdW-DF2_zero_point_change_to_the_top_eV": -0.06, "rev-vdW-DF2_prefactor_over_the_top_at_300_°C_per_s": "2.8e+12", "log10_rate_constant_per_s": {"rev-vdW-DF2": [0.9, 2.9, 4.4], "r²SCAN+rVV10": [-0.7, 1.6, 3.2], "optB88-vdW": [0.4, 2.5, 4.0], "RPBE": [0.5, 2.6, 4.1], "range": [1.6, 1.3, 1.2], "range_without_RPBE": [1.6, 1.3, 1.2]}}, "from_the_gas": {"about": "Of an ideal gas that is trapped at every collision, and then either leaves or takes this step, on 15 sites a nm².", "collisions_per_site_and_s_at_10_Pa": [9900.0, 9000.0, 8300.0], "log10_chance_per_collision": {"rev-vdW-DF2": [-3.6, -3.5, -3.4], "r²SCAN+rVV10": [-3.1, -3.0, -3.0], "optB88-vdW": [-3.6, -3.5, -3.4], "RPBE": [-9.8, -8.6, -7.7], "range": [6.7, 5.6, 4.7], "range_without_RPBE": [0.5, 0.5, 0.4]}}}, "in_rev-vdW-DF2": {"apart": {"SiH3Cl*": "no bond to the slab", "H*": "H to 1 Si", "SiH2Cl*": "Si to 1 Si"}, "along_the_path": {"before": {"eV_against_the_top_on_the_structures_mesh": -0.38, "parting_Si1–H2_Å": 1.49, "bonded": "no bond to the slab"}, "top": {"eV_against_the_top_on_the_structures_mesh": 0.0, "parting_Si1–H2_Å": 1.68, "bonded": "Si to 1 Si; H to 1 Si"}, "after": {"eV_against_the_top_on_the_structures_mesh": -0.62, "parting_Si1–H2_Å": 3.35, "bonded": "Si to 1 Si; H to 1 Si"}}, "at_the_top": {"bonds_to_the_slab_Å": {"Si1–Si(l)": [2.65], "H2–Si(l)": [1.73]}, "own_bonds_Å": {"Si1–H2": 1.68, "Si1–H3": 1.49, "Si1–H4": 1.5, "Si1–Cl5": 2.1}, "bader_charge_e": -0.28, "bader_charges_e": {"Si1": 2.28, "H2": -0.56, "H3": -0.64, "H4": -0.62, "Cl5": -0.74}, "work_function_eV": {"the_layer_alone": 4.66, "with_it": 4.84}, "wavenumbers_cm-1": "115i 27 52 87 221 283 446 549 681 728 776 866 1250 2086 2124", "structure_Å": "Si1 0.00 0.00 3.59; H2 -1.04 0.13 2.28; H3 0.68 -1.31 3.36; H4 0.83 0.86 4.49; Cl5 -1.68 -0.35 4.80; Si(l) 1.10 1.45 1.66; Si(l) -2.16 0.54 1.02"}}, "notes": ["SiH3Cl* is bound differently on the clean face (Si to 1 Rh; H to 1 Rh), so the two faces' values are of unlike states.", "SiH3Cl* is taken as it lands from the gas, with no full bond from its Si to the slab. A form with one may be much lower, and may be the one in which it lands on another face.", "In RPBE the reactant lies above the free molecule at this structure, so barriers and rates from that state mean little there."], "doubts": ["Some of these results are doubtful; see the notes after them."], "notes_on_the_results": {"doubts": ["In rev-vdW-DF2 3 of 5 starts of SiH3Cl* on the clean face didn't stay as they were. The lowest of those became SiH2* + Cl* + H*, 1.19 eV below the given state, which may be short-lived.", "In rev-vdW-DF2 1 of 5 starts of SiH2Cl* on the clean face didn't stay as they were. The lowest of those became SiH2* + Cl*, 0.11 eV below the given state, which may be short-lived."]}, "run_times": ["a search for a fragment's layers with the learned potential PET-MAD (132 atoms): 6,828 s on 16 vCPUs (AMD EPYC).", "anneals by molecular dynamics, and relaxations with a learned potential, and not DFT (116 atoms): 104 s on one shared H100.", "relaxations with a learned potential, and not DFT (116 atoms): 1 s on one shared H100.", "rev-vdW-DF2 relaxation of a slab in our DFT code, 4 runs (116 atoms): 104 to 206 s each on 16 vCPUs (AMD EPYC).", "rev-vdW-DF2 single point on a slab in our DFT code, with a search for lower electronic states, 4 runs (116 to 121 atoms): 42 to 351 s each on 16 vCPUs (AMD EPYC, Intel Xeon).", "a search for a fragment's poses with the learned potential PET-MAD (121 atoms): 377 s on 16 vCPUs (Intel Xeon).", "a search for a step's saddles with the learned potential PET-MAD (121 atoms): 1,443 s on 16 vCPUs (AMD EPYC).", "rev-vdW-DF2 search for a saddle and its ends in our DFT code, with the learned potential PET-MAD choosing the steps (121 atoms): 1,269 s on 16 vCPUs (AMD EPYC).", "r²SCAN+rVV10 single point on a slab in our DFT code, with a search for lower electronic states, 2 runs (116 to 121 atoms): 243 to 280 s each on 16 vCPUs (AMD EPYC, Intel Xeon).", "optB88-vdW single point on a slab in our DFT code, with a search for lower electronic states, 2 runs (116 to 121 atoms): 49 to 137 s each on 16 vCPUs (AMD EPYC, Intel Xeon).", "RPBE single point on a slab in our DFT code, with a search for lower electronic states, 2 runs (116 to 121 atoms): 28 to 36 s each on 16 vCPUs (AMD EPYC).", "rev-vdW-DF2 force constants of an adsorbate by finite differences in our DFT code (121 atoms): 481 s on 16 vCPUs (AMD EPYC)."]}